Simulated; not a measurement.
{"formula": "Ca3SiO", "space_group": "Imma", "property": "electronic permittivity and Born charges", "method": {"name": "HSE06 perturbation theory, with the ions held, on the structure from r²SCAN", "program": "dft", "known_error": "In our tests of HSE06 on 19 crystals without moments, the electronic permittivity was typically 2% from the measured one, and at worst 35% too low."}, "notes": ["The structure's stability wasn't tested in HSE06.", "The remaining notes are on the crystal's structure and ground state.", "A measured crystal that otherwise matches it is reported with a distortion to a lower symmetry, which the calculated one lacks."], "caution": "Some of these results are doubtful; see the notes after them.", "values": {"electronic_permittivity": null, "refractive_index": null, "principal_refractive_indices": null, "birefringence": null, "reflectance_below_the_gap": null, "electronic_polarisability_Å3_per_formula_unit": null, "electronic_permittivity_tensor": null, "born_charges_e": null}, "structure": {"cell": {"a": 6.637, "b": 9.388, "c": 6.66}, "sites": [["Ca", "4e", 0, 0.25, 0.0368], ["Ca", "8g", 0.25, 0.5185, 0.25], ["Si", "4e", 0, 0.25, 0.5011], ["O", "4a", 0, 0, 0]], "relaxed_in": "r²SCAN", "starting_structure": "a calculated one from the Materials Project"}, "ground_state": {"method": "r²SCAN", "program": "dft", "energy_above_hull_meV_per_atom": 0, "magnetic_order": "none"}, "notes_on_the_results": {"notes": ["The numbers that follow are only as calculated, and are too unsure to count as results. The response to a field didn't converge with the k-points of our usual mesh, and no finer one was run.", "Electronic permittivity ε∞, with the ions held: 10.13 along a, 10.08 along b and 9.96 along c, with a mean of 10.06. Well below the gap and above the vibrations, the mean gives a refractive index of 3.171, and the birefringence is 0.027.", "Born charges in e, as means over directions: Ca1 +2.35 (principal values +1.79, +2.61 and +2.67), Ca2 +2.37 (principal values +1.78, +2.63 and +2.69), Si −3.90, O −3.19.", "Where the gap without exact exchange is narrow or closed, as it is here, HSE06's electronic permittivity can be far off.", "The remaining notes are on the crystal's structure and ground state.", "In r²SCAN, a gap as narrow as this crystal's is often half the real one, or less."]}, "run_times": {"this_property": ["HSE06 single point (10 atoms, 48 k-points): 29 s on 16 vCPUs (Intel Xeon).", "HSE06 DFPT permittivity and Born charges with their ground state (10 atoms, 48 k-points): 17 min on 16 vCPUs (Intel Xeon).", "Together these used 4.8 vCPU-hours."]}}